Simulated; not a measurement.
{"formula": "C9H16DyNaO9", "space_group": "P-1", "property": "refractive index and optical absorption", "method": {"name": "r²SCAN+rVV10 by independent particles, moved to HSE06's gap, without excitons, local fields, phonons or spin–orbit coupling", "program": "our DFT code", "known_error": "We have no test with 4f electrons held in the core, and in our tests on 54 other crystals with direct gaps over 1.2 eV, it missed the refractive index measured below the gap by 3% on average."}, "notes": ["Local fields would lower the index and the absorption most for light polarised perpendicular to its layers. In our tests on four layered semiconductors, that index less the one within the layers was 0.2 to 0.6 too high, so a large birefringence may be half the real one, and a small one many times too small or of the wrong sign. The 4f electrons of Dy are held in the core, so every transition from or to them is missing, and the real crystal can absorb light below these onsets.", "The onsets share the error of HSE06's gap. In our tests on 19 crystals other than halides to which it gave over 6 eV, HSE06 missed the measured gap, mostly an edge of absorption, by 0.65 eV on average, and was usually too narrow.", "Coordinates of k are in the reciprocal axes of the conventional cell.", "The remaining notes are on the crystal's structure and ground state.", "Dy is calculated as trivalent, with its 4f electrons held in the core, so their moment and levels are left out. Its PAW file is pslibrary's, regenerated with an added f projector that was set by agreement with VASP.", "The gap in r²SCAN+rVV10 is usually too narrow, but the 4f levels that are left out, above all Pr's and Tb's, can really lie inside a wide gap, and make the real one narrower still."], "caution": "The crystal's structure or ground state is in some doubt; see the notes after the results.", "values": {"refractive_index_at_long_wavelengths": 1.57, "electronic_permittivity": 2.45, "refractive_index_at_589_nm": 1.58, "refractive_index_at_589_nm_by_polarisation": {"at 16° from c": 1.55, "at 41° from a": 1.58, "at 47° from b": 1.61}, "birefringence_at_long_wavelengths": 0.06, "birefringence_at_589_nm": 0.064, "abbe_number": 62, "onset_of_direct_absorption_at_1_per_μm_eV": 6.87, "onset_above_band_gap_eV": 0.34, "onset_of_direct_absorption_at_10_per_μm_eV": 7.24, "direct_absorption_at_589_nm_per_μm": 0, "efficiency_of_an_ideal_solar_cell_0.5_μm_thick_by_direct_absorption_percent": 0.0}, "structure": {"cell": {"a": 8.928, "b": 9.024, "c": 8.882, "alpha": 108.87, "beta": 97.34, "gamma": 94.34}, "sites": [["Na", "1a", 0, 0, 0], ["Na", "1e", 0.5, 0.5, 0], ["Dy", "2i", 0.1341, 0.3442, 0.945], ["H", "2i", 0.0985, 0.9164, 0.4053], ["H", "2i", 0.066, 0.1114, 0.4172], ["H", "2i", 0.1351, 0.4585, 0.4446], ["H", "2i", 0.1553, 0.0413, 0.7212], ["H", "2i", 0.1665, 1.0004, 0.2681], ["H", "2i", 0.1287, 0.6583, 0.5607], ["H", "2i", 0.2665, 0.6065, 0.4289], ["H", "2i", 0.3122, 0.8211, 0.8017], ["H", "2i", 0.3194, 0.955, -0.0027], ["H", "2i", 0.4445, 0.1578, 0.3132], ["H", "2i", 0.3276, 0.2743, 0.4354], ["H", "2i", 0.4499, 0.8103, 0.9582], ["H", "2i", 0.3762, 0.8786, 0.2501], ["H", "2i", 0.4099, 0.6972, 0.2751], ["H", "2i", 0.5005, 0.6352, 0.5974], ["H", "2i", 0.5504, 0.1214, 0.5581], ["C", "2i", 0.042, 0.5966, 0.3095], ["C", "2i", 0.074, -0.0066, 0.3352], ["C", "2i", 0.1499, 0.5801, 0.4453], ["C", "2i", 0.2212, 0.7174, 0.9597], ["C", "2i", 0.317, 0.297, 0.2026], ["C", "2i", 0.3337, 0.8338, 0.9296], ["C", "2i", 0.3901, 0.1532, 0.7262], ["C", "2i", 0.4034, 0.2732, 0.3478], ["C", "2i", 0.453, 0.8221, 0.3142], ["O", "2i", 0.0717, 0.3314, 0.6656], ["O", "2i", 0.0641, 0.0669, 0.7786], ["O", "2i", 0.0687, 0.538, 0.1648], ["O", "2i", 0.096, 0.7624, -0.0036], ["O", "2i", 0.2028, 0.1981, 0.1207], ["O", "2i", 0.2576, 0.5813, 0.9437], ["O", "2i", 0.3079, 0.0245, 0.6531], ["O", "2i", 0.3508, 0.2651, 0.8385], ["O", "2i", 0.3559, 0.4146, 0.163]], "relaxed_in": "r²SCAN+rVV10", "starting_structure": "a measured one from the Crystallography Open Database"}, "ground_state": {"method": "r²SCAN+rVV10", "program": "our DFT code", "energy_above_hull_meV_per_atom": 87, "magnetic_order_without_4f_moments": "none"}, "notes_on_the_results": {"notes": ["Every transition is moved up by 1.33 eV, which makes the least direct gap 6.54 eV, as in HSE06. That is also its band gap, to within 0.02 eV.", "The transition across r²SCAN+rVV10's least direct gap, at the zone-boundary point k = (0.5, 0.5, −0.5), is weak: its Kane energy 2|p|²/m is 0.06 eV, as a mean over polarisations. The first transition at that point whose mean Kane energy is 1 eV or more lies 1.51 eV higher.", "Direct absorption that is under 1 per μm, but can still matter in a thick piece, begins at the least direct gap of 6.54 eV.", "Some polarisation reaches 1 per μm at 6.57 eV, and at 6.96 eV all of them do, a spread of 0.39 eV. The first polarisation lies at 27° from a and the last at 24° from c, 79° apart. In between, the strongest absorption falls back to 1.1 per μm, at 6.78 eV.", "Up to 14 eV, the mean ε₂, smoothed by 0.1 eV, has peaks of 2.3 at 8.3 eV and 2.7 at 10.3 eV.", "The remaining notes are on the crystal's structure and ground state.", "The crystal's relaxation moved far from the starting structure.", "Its volume ends 9% smaller and its cell's c ends 9% shorter than in the measured structure from which it began. The calculation leaves out thermal and zero-point expansion."]}, "run_times": {"this_property": ["Our DFT code, HSE06 single point with band energies (72 atoms, 12 k-points, bands at 6 k-points): 6.4 min on 32 vCPUs (AMD EPYC).", "Our DFT code, r²SCAN+rVV10 single point with independent-particle optics (72 atoms, 36 k-points, 303 bands, k·p interpolation between the k-points): 88 s on 16 vCPUs (AMD EPYC).", "Our DFT code, r²SCAN+rVV10 single point with independent-particle optics (72 atoms, 36 k-points, 1 k-point for the optics, 124 empty bands): 60 s on 16 vCPUs (AMD EPYC).", "Together these used 4.1 vCPU-hours."]}}